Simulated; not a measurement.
{"formula": "La2CuGaSe5", "space_group": "Cmc2_1", "property": "point defect", "of": {"defect": "Zr on La's site", "site": ["La", "4a", 0, 0.1174, 0]}, "method": {"name": "HSE06 supercell at one k-point, with the atoms held where r²SCAN+rVV10 left them after a search in PBEsol, and corrected for its size", "program": "VASP 6.6.1, with our DFT code for the band gap and the permittivities, and pydefect 0.10.1 for the correction"}, "notes": ["Charges from +1 to −3 were calculated, in a supercell of 54 atoms whose images lie 10.9 Å apart. There, at one mean-value k-point, away from Γ, VASP relaxed 23 defect structures with PBEsol, and then, with r²SCAN+rVV10, the best at each charge that the defect held. A relaxation stops, often at its first step in the second functional, once it is predicted to gain under 4 meV more in the first or 8 meV in the second, and that gain is counted. One that runs out of steps may have up to 50 meV left. The size correction (after Kumagai and Oba) uses a static permittivity of 16.7 to 18.6 by axis. Of two sites it is on the one that is lowest at a charge of +1, by 0.29 eV in PBEsol. Its other charges were started only there, and on another site its levels may differ.", "Only the nearest neighbours are listed, so longer bonds may be left out.", "The remaining notes are on the crystal's structure and ground state.", "r²SCAN+rVV10 puts Cu's and Ag's filled d levels too high, so such a compound's gap is typically 0.6 to 1.1 eV too narrow, and can close."], "caution": "Some of these results are doubtful; see the notes after them.", "values": {"host_band_gap_eV": 1.4, "stable_charges": [1, 0], "further_charges_may_be_stable": true, "transition_levels": [{"charges": "+1/0", "above_valence_band_eV": 1.25, "below_conduction_band_eV": 0.16}]}, "structure": {"cell": {"a": 4.085, "b": 17.989, "c": 11.919}, "sites": [["La", "4a", 0, 0.1174, 0], ["La", "4a", 0, 0.1323, 0.3838], ["Cu", "4a", 0, 0.2457, 0.6018], ["Ga", "4a", 0, 0.4259, 0.2312], ["Se", "4a", 0, 0.0434, 0.6251], ["Se", "4a", 0, 0.2933, 0.0264], ["Se", "4a", 0, 0.3136, 0.3373], ["Se", "4a", 0, 0.3614, 0.6894], ["Se", "4a", 0, 0.4992, 0.903]], "relaxed_in": "r²SCAN+rVV10", "starting_structure": "a calculated one from the Alexandria database"}, "ground_state": {"method": "r²SCAN+rVV10", "program": "our DFT code", "energy_above_hull_meV_per_atom": 43, "magnetic_order": "none"}, "notes_on_the_results": {"notes": ["VASP then ran HSE06 on three of the defect's structures and on the perfect cell, with the atoms held. Those are the states that were stable in r²SCAN or might become so, with any other spin that lay lowest in PBEsol but that neither of the two could hold, and the hybrid hasn't tested any other charge. The valence-band top is the perfect cell's highest level, moved by r²SCAN's step from its k-point to the true top, and the gap of 1.4 eV is HSE06's by our DFT code.", "As the Fermi level rises through the gap, the defect's charge goes from +1 to 0. (+1/0) lies 1.25 eV above the valence-band top and 0.16 eV below the conduction-band bottom. No negative state was found to be stable in the gap.", "Counting from the valence-band top, the study from r²SCAN+rVV10's energies, in the same gap, has (+1/0) at 1.27 eV.", "At a charge of +1, it has 7 Se at 2.79 to 3.01 Å and 2 Cu at 3.32 Å, where La had 8 Se at 3.07 to 3.25 Å and 2 Cu at 3.42 Å (of which 1 Se is now 3.65 Å away), and lies 0.3 Å off the site. At a charge of 0, with one unpaired electron and 86% of the atoms' spin on one Zr, it has 8 Se at 2.87 to 3.17 Å and 2 Cu at 3.35 to 3.38 Å, where La had 8 Se at 3.07 to 3.25 Å and 2 Cu at 3.42 Å.", "Where Zr has a partly filled d or f shell, its levels are less sure, since its structures and spins come from semilocal functionals, and a hybrid too can misplace such a shell. Much of the conduction-band bottom lies on La, whose 4f levels r²SCAN+rVV10 misplaces, so the defect's levels are less sure than usual. At a charge of −1 the extra electrons spread widely from each of the search's usual starting structures that settled in PBEsol, whose conduction band lies too low. So four distorted starting structures were relaxed again at a k-point where that band lies 0.18 eV higher. None gave a settled structure with those electrons localised in the gap. A DX centre isn't ruled out."], "on_the_method": {"known_error": "Twenty donors' levels were 0.13 eV from measured ones on average, but the eight deeper than 0.1 eV were 0.3 off and the worst 1.2."}}, "run_times": {"this_property": ["Our DFT code, r²SCAN single point, 2 runs (18 atoms): 20 s (24 k-points) and 55 s (120 k-points) on 4 vCPUs (AMD EPYC).", "Our DFT code, r²SCAN single point with band energies (18 atoms, 81 k-points, bands at 86 k-points): 35 s on 16 vCPUs (AMD EPYC).", "Our DFT code, r²SCAN single point with band energies, 2 runs (18 atoms, 81 k-points, bands at 4 k-points): 42 to 49 s each on 4 vCPUs (AMD EPYC).", "Our DFT code, HSE06 single point (18 atoms, 60 k-points): 5.3 min on 32 vCPUs (AMD EPYC).", "Our DFT code, r²SCAN DFPT Γ-point phonons, permittivity and Born charges with their ground state (18 atoms, 81 k-points, 192-point k-mesh for the density and further k-points of its own for the field's response): 5.6 min on 16 vCPUs (AMD EPYC).", "pydefect, finite-size charge corrections, 34 runs: 2 to 3 s each on 4 vCPUs, summing to 75 s.", "Its runs, timed or not, include those on the perfect crystal, and the semilocal search for the defect's structures."]}}